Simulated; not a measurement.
{"series": "Ions by the loss of Br from GeBrₙI, in the gas", "what_changes": "the number of Br ligands, n", "about": "These values are gathered from the members' own records, and the series may have further members that aren't given here. A pair of members is compared in the methods that have both. The methods disagree on it if two put it in opposite orders, each by more than any stated margin, and it's otherwise too close to tell if one is within that margin. Signs are counted likewise. A percentage is null where the mean size is within the margin. Agreement between methods doesn't show that they're right.", "quantities": [{"quantity": "the threshold at 0 K of dissociative attachment, with the electron on what is lost, in eV", "methods_and_checks": ["A threshold is the least energy that an electron has to bring for the parts at rest, with no barrier or resonance calculated, and a negative one means that the step gives out energy. Single points in PySCF, in a triple-zeta basis with diffuse functions (quadruple zeta for CCSD(T)), on ωB97X-D3(BJ) structures, with a shared spin–orbit shift and, unless the value is vertical, zero-point energy. A member may never have been made. Each ion has the lowest form that any start reached. Other isomers weren't searched for, and may lie lower. Thresholds of attachment aren't checked against measurements."], "members": [{"member": "e⁻ + GeBrI → GeI + Br⁻", "ωB97M-V": 0.04, "PBE0-D3(BJ)": 0.13, "r²SCAN-D4": 0.11, "B2GP-PLYP-D3(BJ)": 0.13, "CCSD(T)": 0.03}, {"member": "e⁻ + GeBr2I → GeBrI + Br⁻", "ωB97M-V": -1.75, "PBE0-D3(BJ)": -1.56, "r²SCAN-D4": -1.53, "B2GP-PLYP-D3(BJ)": -1.64, "CCSD(T)": -1.74}, {"member": "e⁻ + GeBr3I → GeBr2I + Br⁻", "ωB97M-V": -0.31, "PBE0-D3(BJ)": -0.29, "r²SCAN-D4": -0.39, "B2GP-PLYP-D3(BJ)": -0.22, "CCSD(T)": -0.24}], "agreement": {"margin": 0.05, "all methods": {"on_each_member's_sign": {"agree": 2, "disagree": 0, "too_close_to_tell": 1}, "on_each_pair's_order": {"agree": 3, "disagree": 0}}, "PBE0-D3(BJ) against ωB97M-V": {"on_each_member's_sign": {"agree": 2, "disagree": 0, "too_close_to_tell": 1}, "on_each_pair's_order": {"agree": 3, "disagree": 0}, "mean_difference": 0.1, "mean_absolute_difference_as_percent_of_the_mean_size": 14.3, "mean_absolute_difference_in_changes_between_members_as_percent_of_their_mean_size": 9.5}, "r²SCAN-D4 against ωB97M-V": {"on_each_member's_sign": {"agree": 2, "disagree": 0, "too_close_to_tell": 1}, "on_each_pair's_order": {"agree": 3, "disagree": 0}, "mean_difference": 0.07, "mean_absolute_difference_as_percent_of_the_mean_size": 17.6, "mean_absolute_difference_in_changes_between_members_as_percent_of_their_mean_size": 16.8}, "B2GP-PLYP-D3(BJ) against ωB97M-V": {"on_each_member's_sign": {"agree": 2, "disagree": 0, "too_close_to_tell": 1}, "on_each_pair's_order": {"agree": 3, "disagree": 0}, "mean_difference": 0.0967, "mean_absolute_difference_as_percent_of_the_mean_size": 13.8, "mean_absolute_difference_in_changes_between_members_as_percent_of_their_mean_size": 1.1}, "CCSD(T) against ωB97M-V": {"on_each_member's_sign": {"agree": 2, "disagree": 0, "too_close_to_tell": 1}, "on_each_pair's_order": {"agree": 3, "disagree": 0}, "mean_difference": 0.0233, "mean_absolute_difference_as_percent_of_the_mean_size": 4.3, "mean_absolute_difference_in_changes_between_members_as_percent_of_their_mean_size": 4.5}}}, {"quantity": "the threshold at 0 K of dissociative ionisation, in eV", "methods_and_checks": ["A threshold is the least energy that an electron has to bring for the parts at rest, with no barrier or resonance calculated, and a negative one means that the step gives out energy. Single points in PySCF, in a triple-zeta basis with diffuse functions (quadruple zeta for CCSD(T)), on ωB97X-D3(BJ) structures, with a shared spin–orbit shift and, unless the value is vertical, zero-point energy. A member may never have been made. Each ion has the lowest form that any start reached. Other isomers weren't searched for, and may lie lower. The check that follows covers only the members that are marked as within it. On 16 measured thresholds of dissociative ionisation (of halomethanes, three hydrides and three carbonyls), ωB97M-V is off by a mean of 0.25 eV (2.1%), which passes the limit of 3% that was set beforehand, as do its trends."], "members": [{"member": "e⁻ + GeBrI → GeI⁺ + Br + 2 e⁻", "ωB97M-V": 10.47, "PBE0-D3(BJ)": 10.64, "r²SCAN-D4": 10.73, "B2GP-PLYP-D3(BJ)": 10.51, "CCSD(T)": 10.47}, {"member": "e⁻ + GeBr2I → GeBrI⁺ + Br + 2 e⁻", "ωB97M-V": 10.75, "PBE0-D3(BJ)": 10.87, "r²SCAN-D4": 10.91, "B2GP-PLYP-D3(BJ)": 10.78, "CCSD(T)": 10.78}, {"member": "e⁻ + GeBr3I → GeBr2I⁺ + Br + 2 e⁻", "ωB97M-V": 10.88, "PBE0-D3(BJ)": 10.92, "r²SCAN-D4": 10.94, "B2GP-PLYP-D3(BJ)": 10.88, "CCSD(T)": 10.89}], "agreement": {"margin": 0.05, "all methods": {"on_each_member's_sign": {"agree": 3, "disagree": 0}, "on_each_pair's_order": {"agree": 2, "disagree": 0, "too_close_to_tell": 1}}, "PBE0-D3(BJ) against ωB97M-V": {"on_each_member's_sign": {"agree": 3, "disagree": 0}, "on_each_pair's_order": {"agree": 2, "disagree": 0, "too_close_to_tell": 1}, "mean_difference": 0.11, "mean_absolute_difference_as_percent_of_the_mean_size": 1.0, "mean_absolute_difference_in_changes_between_members_as_percent_of_their_mean_size": 31.7}, "r²SCAN-D4 against ωB97M-V": {"on_each_member's_sign": {"agree": 3, "disagree": 0}, "on_each_pair's_order": {"agree": 2, "disagree": 0, "too_close_to_tell": 1}, "mean_difference": 0.16, "mean_absolute_difference_as_percent_of_the_mean_size": 1.5, "mean_absolute_difference_in_changes_between_members_as_percent_of_their_mean_size": 48.8}, "B2GP-PLYP-D3(BJ) against ωB97M-V": {"on_each_member's_sign": {"agree": 3, "disagree": 0}, "on_each_pair's_order": {"agree": 3, "disagree": 0}, "mean_difference": 0.0233, "mean_absolute_difference_as_percent_of_the_mean_size": 0.2, "mean_absolute_difference_in_changes_between_members_as_percent_of_their_mean_size": 9.8}, "CCSD(T) against ωB97M-V": {"on_each_member's_sign": {"agree": 3, "disagree": 0}, "on_each_pair's_order": {"agree": 3, "disagree": 0}, "mean_difference": 0.0133, "mean_absolute_difference_as_percent_of_the_mean_size": 0.1, "mean_absolute_difference_in_changes_between_members_as_percent_of_their_mean_size": 7.3}}}, {"quantity": "the threshold at 0 K of dissociative attachment, with the electron on what remains, in eV", "methods_and_checks": ["A threshold is the least energy that an electron has to bring for the parts at rest, with no barrier or resonance calculated, and a negative one means that the step gives out energy. Single points in PySCF, in a triple-zeta basis with diffuse functions (quadruple zeta for CCSD(T)), on ωB97X-D3(BJ) structures, with a shared spin–orbit shift and, unless the value is vertical, zero-point energy. A member may never have been made. Each ion has the lowest form that any start reached. Other isomers weren't searched for, and may lie lower. Thresholds of attachment aren't checked against measurements."], "members": [{"member": "e⁻ + GeBrI → GeI⁻ + Br", "ωB97M-V": 1.81, "PBE0-D3(BJ)": 1.87, "r²SCAN-D4": 1.85, "B2GP-PLYP-D3(BJ)": 1.92, "CCSD(T)": 1.76}, {"member": "e⁻ + GeBr2I → GeBrI⁻ + Br", "ωB97M-V": -0.28, "PBE0-D3(BJ)": -0.08, "r²SCAN-D4": -0.03, "B2GP-PLYP-D3(BJ)": -0.12, "CCSD(T)": -0.25}, {"member": "e⁻ + GeBr3I → GeBr2I⁻ + Br", "ωB97M-V": -0.92, "PBE0-D3(BJ)": -0.74, "r²SCAN-D4": -0.75, "B2GP-PLYP-D3(BJ)": -0.74, "CCSD(T)": -0.81}], "agreement": {"margin": 0.05, "all methods": {"on_each_member's_sign": {"agree": 2, "disagree": 0, "too_close_to_tell": 1}, "on_each_pair's_order": {"agree": 3, "disagree": 0}}, "PBE0-D3(BJ) against ωB97M-V": {"on_each_member's_sign": {"agree": 3, "disagree": 0}, "on_each_pair's_order": {"agree": 3, "disagree": 0}, "mean_difference": 0.147, "mean_absolute_difference_as_percent_of_the_mean_size": 14.6, "mean_absolute_difference_in_changes_between_members_as_percent_of_their_mean_size": 5.1}, "r²SCAN-D4 against ωB97M-V": {"on_each_member's_sign": {"agree": 2, "disagree": 0, "too_close_to_tell": 1}, "on_each_pair's_order": {"agree": 3, "disagree": 0}, "mean_difference": 0.153, "mean_absolute_difference_as_percent_of_the_mean_size": 15.3, "mean_absolute_difference_in_changes_between_members_as_percent_of_their_mean_size": 7.7}, "B2GP-PLYP-D3(BJ) against ωB97M-V": {"on_each_member's_sign": {"agree": 3, "disagree": 0}, "on_each_pair's_order": {"agree": 3, "disagree": 0}, "mean_difference": 0.15, "mean_absolute_difference_as_percent_of_the_mean_size": 15.0, "mean_absolute_difference_in_changes_between_members_as_percent_of_their_mean_size": 2.6}, "CCSD(T) against ωB97M-V": {"on_each_member's_sign": {"agree": 3, "disagree": 0}, "on_each_pair's_order": {"agree": 3, "disagree": 0}, "mean_difference": 0.03, "mean_absolute_difference_as_percent_of_the_mean_size": 6.3, "mean_absolute_difference_in_changes_between_members_as_percent_of_their_mean_size": 5.9}}}]}